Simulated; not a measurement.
{"formula": "BaLaCuSe2S", "space_group": "Cmcm", "property": "phonon spectrum", "method": {"name": "harmonic phonons by finite displacements in r²SCAN+rVV10", "program": "The DFT code for the forces and phonopy 4.13 for the interpolation, with our own scripts for the force constants and sums", "known_error": "In our tests of r²SCAN on insulators without moments, the highest optical frequency at Γ, without any longitudinal shift, was typically 1.3% from the measured one (91 crystals) and the entropy at 298 K 1.2% (62), with nine in ten within about 6 and 4%, but one soft polar mode was 30% too low."}, "notes": ["The force constants are from frozen waves at 6 distinct wavevectors, on a superlattice that is at least 8 Å across.", "The LO–TO splitting is from Born charges and ε∞ found by perturbation theory with r²SCAN.", "On a superlattice under 10 Å across the displacements may be off by 5% or more, since it has few of the long waves on which they rest.", "The sums over the modes are given whether or not the crystal survives to each temperature, and leave out anharmonicity and thermal expansion.", "An instability between the calculated wavevectors could be missed, as could a weak one to a uniform strain.", "The Debye temperature is that of a Debye spectrum with the same mean frequency, and can lie far from the usual one, which rests on the sound waves.", "The dispersion's lines are in the reciprocal axes of the conventional cell, and run from Γ up to the wave that doubles the primitive cell. A point with * is interpolated, which is least sure for the lowest branches, and can make a real mode imaginary. At ζ = 0 the longitudinal modes have their shift for that direction. On a superlattice under 10 Å across, a low mode with * can be off by half or more, as one was in our test of HfVGe.", "Wavevectors q are in the reciprocal axes of the conventional cell. After ≡ comes the shortest equivalent one.", "The remaining notes are on the crystal's structure and ground state.", "r²SCAN+rVV10 puts Cu's and Ag's filled d levels too high, so such a compound's gap is typically 0.6 to 1.1 eV too narrow, and can close."], "values": {"has_imaginary_modes": false, "highest_frequency_cm-1": 306, "optical_frequencies_at_gamma_cm-1": [55, 57, 58, 62, 66, 68, 69, 86, 88, 89, 94, 96, 101, 109, 129, 133, 136, 140, 144, 148, 150, 157, 169, 170, 172, 175, 175, 177, 182, 217, 218, 266, 306], "frequencies_at_zone_boundary_cm-1": {"q = (1, 0, 0) ≡ (0, 1, 0)": [14, 44, 45, 54, 60, 61, 62, 64, 69, 69, 70, 74, 83, 97, 98, 101, 107, 130, 132, 140, 141, 144, 147, 150, 155, 168, 171, 174, 175, 176, 188, 190, 225, 233, 266, 302], "q = (0, 0, 1/2)": [30, 30, 35, 35, 55, 55, 58, 58, 82, 82, 85, 85, 91, 91, 103, 103, 118, 118, 134, 134, 143, 143, 152, 152, 170, 170, 171, 171, 174, 174, 178, 178, 217, 217, 306, 306], "q = (1, 0, 1/2) ≡ (0, 1, 1/2)": [35, 35, 50, 50, 62, 62, 64, 64, 72, 72, 75, 75, 84, 84, 98, 98, 126, 126, 131, 131, 143, 143, 152, 152, 160, 160, 169, 169, 172, 172, 189, 189, 226, 226, 293, 293], "q = (1/2, 1/2, 0)": [58, 60, 61, 68, 70, 71, 80, 81, 82, 83, 84, 84, 84, 92, 106, 109, 118, 134, 142, 146, 150, 151, 152, 152, 152, 158, 159, 171, 181, 183, 208, 210, 214, 217, 264, 296], "q = (1/2, 1/2, 1/2)": [59, 59, 63, 63, 72, 72, 78, 78, 83, 83, 85, 85, 95, 95, 110, 110, 124, 124, 140, 140, 150, 150, 153, 153, 155, 155, 163, 163, 183, 183, 208, 208, 215, 215, 284, 284]}, "dispersion_cm-1": {"(ζ, 0, 0)": {"ζ = 0": [0, 0, 0, 55, 57, 58, 62, 66, 68, 69, 86, 88, 89, 94, 96, 101, 109, 129, 133, 136, 140, 148, 150, 157, 163, 169, 170, 175, 175, 177, 182, 217, 218, 219, 266, 306], "ζ = 1/2*": [59, 60, 61, 68, 71, 71, 80, 80, 82, 83, 83, 84, 84, 94, 103, 106, 123, 134, 139, 147, 150, 151, 152, 152, 153, 156, 159, 171, 181, 183, 208, 210, 214, 218, 264, 296], "ζ = 1": [14, 44, 45, 54, 60, 61, 62, 64, 69, 69, 70, 74, 83, 97, 98, 101, 107, 130, 132, 140, 141, 144, 147, 150, 155, 168, 171, 174, 175, 176, 188, 190, 225, 233, 266, 302]}, "(0, ζ, 0)": {"ζ = 0": [0, 0, 0, 55, 57, 57, 62, 66, 68, 69, 88, 89, 91, 94, 96, 101, 122, 130, 133, 136, 140, 144, 148, 150, 157, 169, 170, 172, 175, 177, 177, 200, 217, 237, 266, 306], "ζ = 1/2*": [21, 29, 42, 42, 55, 58, 63, 64, 65, 69, 82, 84, 86, 95, 98, 103, 114, 132, 134, 135, 141, 144, 148, 150, 157, 167, 170, 170, 173, 180, 185, 193, 221, 235, 266, 304], "ζ = 1": [14, 44, 45, 54, 60, 61, 62, 64, 69, 69, 70, 74, 83, 97, 98, 101, 107, 130, 132, 140, 141, 144, 147, 150, 155, 168, 171, 174, 175, 176, 188, 190, 225, 233, 266, 302]}, "(0, 0, ζ)": {"ζ = 0": [0, 0, 0, 55, 57, 59, 62, 66, 68, 69, 86, 88, 94, 94, 96, 108, 109, 129, 133, 136, 140, 144, 148, 157, 168, 169, 170, 172, 175, 175, 177, 182, 217, 218, 306, 306], "ζ = 1/4*": [15, 18, 30, 49, 50, 57, 58, 63, 75, 76, 86, 88, 92, 94, 98, 107, 110, 126, 133, 136, 141, 144, 149, 155, 168, 170, 172, 172, 173, 176, 176, 181, 217, 218, 306, 306], "ζ = 1/2": [30, 30, 35, 35, 55, 55, 58, 58, 82, 82, 85, 85, 91, 91, 103, 103, 118, 118, 134, 134, 143, 143, 152, 152, 170, 170, 171, 171, 174, 174, 178, 178, 217, 217, 306, 306]}}, "density_of_states": {"bin_width_cm-1": 20, "percent_of_modes": [0, 2, 9, 14, 16, 6, 8, 16, 9, 5, 7, 1, 0, 2, 3, 1]}, "mean_frequency_cm-1": 131, "mean_frequency_by_element_cm-1": {"Ba": 84, "La": 118, "Cu": 100, "Se": 133, "S": 220}, "debye_temperature_of_the_mean_frequency_K": 252, "widest_gap_cm-1": 27, "branch_groups": [{"branches": 34, "range_cm-1": [0, 237], "kinetic_energy_percent": {"Se": 35, "Ba": 18, "Cu": 18, "La": 17, "S": 12}}, {"branches": 2, "range_cm-1": [264, 306], "kinetic_energy_percent": {"S": 92}}], "zero_point_energy_meV_per_atom": 24.4, "vibrational_free_energy_meV_per_atom": {"50 K": 23, "100 K": 18, "200 K": -7, "298 K": -43, "600 K": -197, "1000 K": -461}, "vibrational_entropy_J_per_K_mol_atoms": {"50 K": 5.8, "100 K": 15.9, "200 K": 30.4, "298 K": 39.8, "600 K": 56.9, "1000 K": 69.5}, "isochoric_heat_capacity_J_per_K_mol_atoms": {"50 K": 10.4, "100 K": 18.4, "200 K": 22.9, "298 K": 24.0, "600 K": 24.7, "1000 K": 24.9}, "isochoric_specific_heat_at_298_K_J_per_g_K": 0.271, "mean_on_site_force_constant_N_per_m": {"Ba": 65, "La": 136, "Cu": 46, "Se": 90, "S": 98}, "rms_displacement_along_one_axis_at_298_K_Å": {"Ba": 0.108, "La": 0.088, "Cu": 0.14, "Se": 0.097, "S": 0.092}, "rms_displacement_along_one_axis_at_0_K_Å": {"Ba": 0.041, "La": 0.036, "Cu": 0.057, "Se": 0.043, "S": 0.052}, "rms_displacement_by_axis_at_298_K_Å": {"Ba": {"a": 0.089, "b": 0.099, "c": 0.131}, "La": {"a": 0.079, "b": 0.102, "c": 0.081}, "Cu": {"a": 0.179, "b": 0.123, "c": 0.107}, "Se": {"a": 0.091, "b": 0.095, "c": 0.103}, "S": {"a": 0.095, "b": 0.099, "c": 0.082}}}, "structure": {"cell": {"a": 4.225, "b": 13.765, "c": 10.831}, "sites": [["Ba", "4c", 0, 0.2652, 0.25], ["La", "4a", 0, 0, 0], ["Cu", "4c", 0, 0.5321, 0.25], ["Se", "8f", 0, 0.3573, 0.5712], ["S", "4c", 0, 0.9379, 0.25]], "relaxed_in": "r²SCAN+rVV10", "starting_structure": "a calculated one from the Open Quantum Materials Database"}, "ground_state": {"method": "r²SCAN+rVV10", "program": "dft", "energy_above_hull_meV_per_atom": 2, "magnetic_order": "none"}, "notes_on_the_results": {"notes": ["The optical frequencies at Γ are without the shift of the longitudinal modes, which takes none above the highest.", "The zone's boundary is listed only where a wave doubles the cell. The softest mode there has 43% of its kinetic energy on Ba, 30% on Se and 25% on La. Ba moves furthest."]}, "run_times": {"this_property": ["r²SCAN+rVV10 single point (12 atoms, 96 k-points): 25 s on 4 vCPUs (AMD EPYC).", "r²SCAN+rVV10 single point, 54 runs: from 10 s (12 atoms, 96 k-points) to 40 s (24 atoms, 48 k-points) on 16 vCPUs (AMD EPYC), summing to 25 min.", "r²SCAN DFPT permittivity and Born charges with their ground state (12 atoms, 81 k-points, further k-points of its own for the field's response): 47 s on 16 vCPUs (AMD EPYC).", "phonopy, phonon spectrum and thermal properties from given force constants (12 atoms): 3 s on 4 vCPUs (AMD EPYC).", "phonopy, phonon density of states from given force constants (12 atoms): 2 s on 4 vCPUs (AMD EPYC).", "phonopy, phonon dispersion from given force constants (12 atoms): 1 s on 4 vCPUs (AMD EPYC).", "Together these used 6.8 vCPU-hours."]}}